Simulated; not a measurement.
{"formula": "Tl5Br4Cl", "space_group": "Immm", "property": "effective masses", "method": {"name": "r²SCAN+rVV10 without spin–orbit coupling or phonons, as the bare bands' conductivity masses, averaged over each edge's carriers at 300 K", "program": "The DFT code and BoltzTraP2 26.3.1", "known_error": "Without spin–orbit coupling, masses in compounds of Tl, Pb, Bi, Po or At can be far off, and in our tests on two lead chalcogenides were about four times the measured ones or more."}, "notes": ["A carrier's mass is the harmonic mean over directions.", "The distance to the next band is the least at one k-point, among the states within 0.1 eV of the edge.", "Spin–orbit coupling on its heavy atoms can change the masses markedly.", "Coordinates of k are in the reciprocal axes of the conventional cell.", "The remaining notes are on the crystal's structure and ground state.", "Without spin–orbit coupling, the gap in r²SCAN+rVV10 of a halide of Tl or Pb is typically about 10% too narrow.", "With spin–orbit coupling a gap in r²SCAN+rVV10 is usually too narrow, so it needn't be nearer the real one than the gap without."], "structure": {"cell": {"a": 4.64, "b": 6.555, "c": 23.115}, "sites": [["Tl", "2a", 0, 0, 0], ["Tl", "4i", 0, 0, 0.2024], ["Tl", "4i", 0, 0, 0.4059], ["Br", "4j", 0.5, 0, 0.1009], ["Br", "4j", 0.5, 0, 0.3041], ["Cl", "2d", 0.5, 0, 0.5]], "relaxed_in": "r²SCAN+rVV10", "starting_structure": "a calculated one from the Alexandria database"}, "values": {"electron_mass_mₑ": 0.34, "electron_masses_by_direction_mₑ": {"along a": 0.33, "along c": 0.34, "along b": 0.35}, "electron_density_of_states_mass_mₑ": 0.76, "effective_density_of_conduction_states_at_300_K_per_cm3": 1.7e+19, "conduction_bottom_at": "zone-boundary point k = (0.5, 0.5, 0)", "distance_to_the_next_conduction_band_eV": 0.33, "hole_mass_mₑ": 0.44, "hole_masses_by_direction_mₑ": {"along b": 0.41, "along a": 0.44, "along c": 0.48}, "hole_density_of_states_mass_mₑ": 1.1, "effective_density_of_valence_states_at_300_K_per_cm3": 2.7e+19, "valence_top_at": "zone-boundary point k = (0.5, 0.5, 0)", "distance_to_the_next_valence_band_eV": 0.15}, "ground_state": {"method": "r²SCAN+rVV10", "program": "dft", "energy_above_hull_meV_per_atom": 36, "magnetic_order": "none"}, "run_times": {"this_property": ["r²SCAN+rVV10 single point with band energies, 6 runs (10 atoms, 25 k-points): from 7 s (bands at 143 k-points) to 25 s (bands at 228 k-points) on 16 vCPUs, summing to 97 s.", "BoltzTraP2, band interpolation and Boltzmann transport (10 atoms, 4 bands, 478 irreducible k-points): 20 s on 4 vCPUs (AMD EPYC).", "Together these used 27 vCPU-minutes."]}}